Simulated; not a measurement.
{"series": "Core levels of the products of the adsorption of oxidants on Ir(111), with a quarter layer of O in fcc hollows (2×2)", "what_changes": "the oxidant", "about": "These values are gathered from the members' own records, and the series may have further members that aren't given here. A pair of members is compared in the methods that have both. The methods disagree on it if two put it in opposite orders, each by more than any stated margin, and it's otherwise too close to tell if one is within that margin. Signs are counted likewise. A percentage is null where the mean size is within the margin. Agreement between methods doesn't show that they're right.", "quantities": [{"quantity": "O 1s binding energy from the Fermi level, in eV", "methods_and_checks": ["Plane-wave PAW DFT in VASP 6.6.1, as the difference of total energies with and without a core hole, corrected on a surface for the hole's periodic images. Each functional takes the same structure, which r²SCAN+rVV10 in our DFT code relaxed, mostly from a learned potential's proposal. Each element's binding energies are tied to one measured line, so the functionals' agreement on their size shows little, and it's their changes between members that test them. The runs have a frozen core, and on our test molecules r²SCAN's 2p shifts of Al, Si, P and S were on average 6 to 7% larger than all-electron PySCF's, by up to 0.6 eV, and some metals' were off by as large a share or more. A small shift whose initial- and final-state parts nearly cancel can be off by a larger one. A member with unlike atoms of an element gives the sort that its note names. Unless the quantity names an element, that atom can be of another element from one member to the next, as the one that binds comes first. Outside metals each face has its own zero, its vacuum level, so a change of binding energy between faces includes that of their potentials, and spectra wouldn't show it as it stands. Members can differ in their site and coverage, and their own records have the known errors."], "members": [{"member": "H2O2", "note": "1s of O in OH, bonded to H, and to 2 Ir of the surface", "r²SCAN": 530.1, "RPBE": 530.22, "PBEsol": 530.36}, {"member": "O3", "note": "1s of O, bonded to 3 Ir of the surface", "r²SCAN": 530.07, "RPBE": 530.23, "PBEsol": 530.44}, {"member": "N2O", "note": "1s of O, bonded to 3 Ir of the surface", "r²SCAN": 529.83, "RPBE": 529.98, "PBEsol": 530.2}], "agreement": {"margin": 0.1, "all methods": {"on_each_member's_sign": {"agree": 3, "disagree": 0}, "on_each_pair's_order": {"agree": 2, "disagree": 0, "too_close_to_tell": 1}}, "RPBE against r²SCAN": {"on_each_member's_sign": {"agree": 3, "disagree": 0}, "on_each_pair's_order": {"agree": 2, "disagree": 0, "too_close_to_tell": 1}, "mean_difference": 0.143, "mean_absolute_difference_as_percent_of_the_mean_size": 0.0, "mean_absolute_difference_in_changes_between_members_as_percent_of_their_mean_size": 14.8}, "PBEsol against r²SCAN": {"on_each_member's_sign": {"agree": 3, "disagree": 0}, "on_each_pair's_order": {"agree": 2, "disagree": 0, "too_close_to_tell": 1}, "mean_difference": 0.333, "mean_absolute_difference_as_percent_of_the_mean_size": 0.1, "mean_absolute_difference_in_changes_between_members_as_percent_of_their_mean_size": 40.7}}}, {"quantity": "shift of the named atom's line from the free molecule's, in eV", "methods_and_checks": ["Plane-wave PAW DFT in VASP 6.6.1, as the difference of total energies with and without a core hole, corrected on a surface for the hole's periodic images. Each functional takes the same structure, which r²SCAN+rVV10 in our DFT code relaxed, mostly from a learned potential's proposal. Each element's binding energies are tied to one measured line, so the functionals' agreement on their size shows little, and it's their changes between members that test them. The runs have a frozen core, and on our test molecules r²SCAN's 2p shifts of Al, Si, P and S were on average 6 to 7% larger than all-electron PySCF's, by up to 0.6 eV, and some metals' were off by as large a share or more. A small shift whose initial- and final-state parts nearly cancel can be off by a larger one. A member with unlike atoms of an element gives the sort that its note names. Unless the quantity names an element, that atom can be of another element from one member to the next, as the one that binds comes first. Outside metals each face has its own zero, its vacuum level, so a change of binding energy between faces includes that of their potentials, and spectra wouldn't show it as it stands. Members can differ in their site and coverage, and their own records have the known errors."], "members": [{"member": "H2O2", "note": "1s of O in OH, bonded to H, and to 2 Ir of the surface; counted from free H2O2's O bonded to H and O", "r²SCAN": -5.06, "RPBE": -5.15, "PBEsol": -4.88}, {"member": "O3", "note": "1s of O, bonded to 3 Ir of the surface; counted from free O3's O bonded to O", "r²SCAN": -5.97, "RPBE": -5.88, "PBEsol": -5.6}, {"member": "N2O", "note": "1s of O, bonded to 3 Ir of the surface; counted from free N2O's O bonded to N", "r²SCAN": -6.26, "RPBE": -6.2, "PBEsol": -5.89}], "agreement": {"margin": 0.1, "all methods": {"on_each_member's_sign": {"agree": 3, "disagree": 0}, "on_each_pair's_order": {"agree": 3, "disagree": 0}}, "RPBE against r²SCAN": {"on_each_member's_sign": {"agree": 3, "disagree": 0}, "on_each_pair's_order": {"agree": 3, "disagree": 0}, "mean_difference": 0.02, "mean_absolute_difference_as_percent_of_the_mean_size": 1.4, "mean_absolute_difference_in_changes_between_members_as_percent_of_their_mean_size": 15.0}, "PBEsol against r²SCAN": {"on_each_member's_sign": {"agree": 3, "disagree": 0}, "on_each_pair's_order": {"agree": 3, "disagree": 0}, "mean_difference": 0.307, "mean_absolute_difference_as_percent_of_the_mean_size": 5.3, "mean_absolute_difference_in_changes_between_members_as_percent_of_their_mean_size": 15.8}}}, {"quantity": "shift from the substrate's own line, of a surface atom that the species has changed, in eV", "methods_and_checks": ["Plane-wave PAW DFT in VASP 6.6.1, as the difference of total energies with and without a core hole, corrected on a surface for the hole's periodic images. Each functional takes the same structure, which r²SCAN+rVV10 in our DFT code relaxed, mostly from a learned potential's proposal. Each element's binding energies are tied to one measured line, so the functionals' agreement on their size shows little, and it's their changes between members that test them. The runs have a frozen core, and on our test molecules r²SCAN's 2p shifts of Al, Si, P and S were on average 6 to 7% larger than all-electron PySCF's, by up to 0.6 eV, and some metals' were off by as large a share or more. A small shift whose initial- and final-state parts nearly cancel can be off by a larger one. A member with unlike atoms of an element gives the sort that its note names. Unless the quantity names an element, that atom can be of another element from one member to the next, as the one that binds comes first. Outside metals each face has its own zero, its vacuum level, so a change of binding energy between faces includes that of their potentials, and spectra wouldn't show it as it stands. Members can differ in their site and coverage, and their own records have the known errors."], "members": [{"member": "H2O2", "note": "4f7/2 of surface Ir bonded to 9 Ir, and to O of the species", "r²SCAN": -0.14, "RPBE": -0.14, "PBEsol": -0.13}, {"member": "O3", "note": "4f7/2 of surface Ir bonded to 9 Ir, and to O of the species", "r²SCAN": -0.33, "RPBE": -0.32, "PBEsol": -0.31}, {"member": "N2O", "note": "4f7/2 of surface Ir bonded to 9 Ir, and to N of the species", "r²SCAN": -0.1, "RPBE": -0.09, "PBEsol": -0.08}], "agreement": {"margin": 0.1, "all methods": {"on_each_member's_sign": {"agree": 2, "disagree": 0, "too_close_to_tell": 1}, "on_each_pair's_order": {"agree": 2, "disagree": 0, "too_close_to_tell": 1}}, "RPBE against r²SCAN": {"on_each_member's_sign": {"agree": 2, "disagree": 0, "too_close_to_tell": 1}, "on_each_pair's_order": {"agree": 2, "disagree": 0, "too_close_to_tell": 1}, "mean_difference": 0.00667, "mean_absolute_difference_as_percent_of_the_mean_size": 3.5, "mean_absolute_difference_in_changes_between_members_as_percent_of_their_mean_size": 4.3}, "PBEsol against r²SCAN": {"on_each_member's_sign": {"agree": 2, "disagree": 0, "too_close_to_tell": 1}, "on_each_pair's_order": {"agree": 2, "disagree": 0, "too_close_to_tell": 1}, "mean_difference": 0.0167, "mean_absolute_difference_as_percent_of_the_mean_size": 8.8, "mean_absolute_difference_in_changes_between_members_as_percent_of_their_mean_size": 4.3}}}]}